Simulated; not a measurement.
{"formula": "RbPSe6", "space_group": "Pca2_1", "property": "relaxed structure and ground state", "method": {"name": "rVV10", "program": "VASP 6.6.1", "in_general": "The crystal is relaxed with density functional theory in VASP, a plane-wave PAW code, using rVV10, a nonlocal van der Waals functional, with spin. DFT starts from a learned potential's guess (PET-MAD or PET-OMat) where that lies near the starting structure, and from the starting structure too where the guess goes far. A few collinear magnetic orders are tried wherever a moment survives, and the relaxation keeps the starting symmetry unless such an order lowers it. All this is at 0 K, for perfectly ordered crystals, without zero-point energy, spin–orbit coupling or a Hubbard U. VASP gives the energies, forces and stresses, and our own optimiser moves the atoms and the cell, with the stress corrected for the finite cutoff."}, "structure": {"cell": {"a": 12.033, "b": 6.825, "c": 11.425}, "sites": [["Rb", "4a", 0.1298, 0.1838, 0], ["P", "4a", 0.1729, 0.7696, 0.3092], ["Se", "4a", 0.0926, 0.6672, 0.1303], ["Se", "4a", 0.0979, 0.2725, 0.6878], ["Se", "4a", 0.1295, 0.0827, 0.3395], ["Se", "4a", 0.1266, 0.9398, 0.6071], ["Se", "4a", 0.1384, 0.5579, 0.4521], ["Se", "4a", 0.1371, 0.7422, 0.786]], "relaxed_in": "rVV10", "starting_structure": "a measured one from the Crystallography Open Database", "before_relaxation": {"space_group": "Pca2_1", "cell": {"a": 11.776, "b": 6.858, "c": 11.46}, "sites": [["Rb", "4a", 0.1322, 0.19, 0], ["P", "4a", 0.166, 0.7753, 0.3067], ["Se", "4a", 0.0851, 0.679, 0.1334], ["Se", "4a", 0.103, 0.256, 0.6888], ["Se", "4a", 0.126, 0.0779, 0.3351], ["Se", "4a", 0.1291, 0.9362, 0.6114], ["Se", "4a", 0.1344, 0.5654, 0.4426], ["Se", "4a", 0.1461, 0.7378, 0.7781]]}}, "values": {"volume_Å3_per_atom": 29.32, "density_g_per_cm3": 4.18, "formation_energy_eV_per_atom": -0.322, "band_gap_eV": 1.48, "least_direct_gap_eV": 1.53, "magnetic_order": "none"}, "measured": ["Measured at an unlisted temperature: a = 11.776 Å, b = 6.858 Å and c = 11.460 Å (Chung et al., Inorganic Chemistry, 2004; COD 4310931). The relaxed volume is 1.4% larger. In the measured cell, the relaxed fractional coordinates put every atom within 0.14 Å of its measured place. One Se atom's nearest Se in the measured crystal lies at 2.35 Å, and in the relaxed one those two lie 2.45 Å apart. Either the calculation or the measurement may be at fault, since published coordinates are often much less sure than the cell."], "notes_on_the_results": {"notes": ["Relaxed RbPSe₆: space group Pca2_1, 32 atoms in the primitive cell, 29.32 Å³ per atom, 4.18 g/cm³", "Neighbours: Rb has 12 Se at 3.43 to 4.05 Å [2 more Se at 4.53 to 4.61 Å]. P has 4 Se at 2.22 to 2.37 Å. Se1 has 1 P at 2.37 Å, 1 Se at 2.42 Å (P–Se–Se 96°) and 2 Rb at 3.65 and 3.85 Å. Se2 and Se4 have 2 Se at 2.42 to 2.47 Å (101 to 102° apart) and 2 Rb at 3.43 to 3.96 Å. Se3 has 1 P at 2.23 Å and 3 Rb (1 at 3.50, 1 at 3.94 and 1 at 4.05 Å). Se5 has 1 P at 2.22 Å and 2 Rb at 3.72 and 3.82 Å. Se6 has 1 P at 2.31 Å, 1 Se at 2.45 Å (P–Se–Se 96°) and 1 Rb at 3.88 Å. The shortest Rb–P distance is 4.26 Å.", "Formation energy: −0.322 eV per atom, from bcc Rb (space group Im-3m), black P (space group Cmce; measured enthalpies usually start from red P or else from white P, which lies higher) and trigonal Se (space group P3_121).", "Magnetism: no moments survive from a start with parallel spins.", "Band gap (rVV10): 1.48 eV, indirect, from a point near k = (0.5, 0.07, 0.46) to a point near k = (0.3, 0.19, 0). At their nearest, the two edges' k-points lie 0.30 Å⁻¹ apart. The least direct gap is 1.53 eV, at a point near k = (0.35, 0.13, 0.05). Here k is in the reciprocal axes of the conventional cell."]}, "run_times": {"this_calculation": ["The learned potential PET-MAD, first guess at the structure, which DFT may not use (32 atoms): 13 s on 4 vCPUs (AMD EPYC).", "VASP, rVV10 single point, 2 runs (32 atoms): 2.3 min (24 k-points) and 3.2 min (8 k-points, spin-polarised, light settings) on 32 vCPUs (AMD EPYC).", "The learned potential PET-OMat, finite-difference Hessian to precondition DFT's relaxation (32 atoms): 12 s on 4 vCPUs (AMD EPYC).", "VASP, rVV10 relaxation (32 atoms, 8 k-points, 9 steps): 20 min on 32 vCPUs (AMD EPYC).", "VASP, rVV10 single point with band energies (32 atoms, 12 k-points, bands at 156 k-points): 12 min on 32 vCPUs (AMD EPYC).", "Together these used 20 vCPU-hours."]}}